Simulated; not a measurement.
{"formula": "W3BC", "space_group": "Cmcm", "property": "optical response and colour of a metal", "method": {"name": "r²SCAN", "program": "dft", "known_error": "In our tests on 21 metals, its reflectance near 633 nm missed the measured one by 4 percentage points in the median, but by 19 to 28 in copper, TiN and AuAl₂, and in an earlier test by 38 in VN."}, "notes": ["The spectrum is that of independent particles, without local fields or spin–orbit coupling. The free electrons' damping isn't calculated, but taken as 0.1 eV. The transitions between bands are smeared by 0.1 eV, and their lifetimes, which would smooth peaks and dips, are left out.", "A reflectance is a flat surface's at normal incidence, and the colour is that of its mirror reflection in daylight. They and ε are means over polarisations. The film is free-standing and has that mean ε, and the sunlight is AM1.5G. The sphere is far smaller than the wavelength, and a value for a range is a mean over photon energy.", "The lowest plasmon is taken as the first energy at which ε₁ rises through zero with an ε₂ under 2, or under 5 if that zero is sharp."], "structure": {"cell": {"a": 3.09, "b": 9.972, "c": 7.555}, "sites": [["W", "4c", 0, 0.0893, 0.25], ["W", "8f", 0, 0.357, 0.0651], ["B", "4c", 0, 0.7469, 0.25], ["C", "4a", 0, 0, 0]], "relaxed_in": "r²SCAN", "starting_structure": "a calculated one from the Open Quantum Materials Database"}, "values": {"unscreened_plasma_energy_of_free_electrons_eV": 4.98, "least_unscreened_plasma_energy_over_polarisations_eV": 4.14, "polarisation_of_plasmon_and_onset": "along c", "lowest_plasmon_eV": null, "interband_onset_eV": null, "reflectance_percent": {"450 nm": 54, "550 nm": 60, "633 nm": 60, "650 nm": 60}, "permittivity_at_633_nm": {"ε1": -1.8, "ε2": 25}, "interband_ε2": {"0.5 eV": 74, "0.75 eV": 59, "1 eV": 46, "1.25 eV": 41, "1.5 eV": 37, "2 eV": 24, "3 eV": 16, "5 eV": 12}, "plasmonic_quality_−ε1/ε2_at_633_nm": 0.07, "colour_CIELAB": {"L*": 81, "a*": -1, "b*": 5, "C*": 5}, "sunlight_absorbed_by_an_opaque_piece_percent": 37, "daylight_through_a_10_nm_film_percent": 18, "width_of_hyperbolic_range_eV": 0.0, "absorption_of_a_small_sphere_in_water_um2_per_um3": {"400 to 700 nm": 13, "700 to 1350 nm": 3.5}, "mean_interband_ε2_from_800_to_2500_nm": 50}, "ground_state": {"method": "r²SCAN", "program": "dft", "energy_above_hull_meV_per_atom": 83, "magnetic_order": "none"}, "notes_on_the_results": {"notes": ["The free electrons' plasma energy is 4.98 eV (4.2 along a, 4.1 along b and 6.3 along c). The plasmon is given for light polarised along c, where the crystal conducts best. That polarisation's ε₁ first rises through zero at 3.06 eV, but with an ε₂ of 13 that is too damped to count as a plasmon. That polarisation has no plasmon up to 24 eV.", "For light polarised along c, the ε₂ of the transitions between bands is already over 1 at 0.3 eV, the lowest energy that is looked at, so no onset is given.", "At 633 nm, by axis, ε is 9.1 + 22i along a, −1.4 + 29i along b and −13 + 23i along c. Depending on the polarisation, it reflects 51% along a, 60% along b and 69% along c, a contrast of 18 points.", "The absorption of a small sphere of it in water has no strong, clear peak between 0.5 and 5 eV, but rises to 38 μm² per μm³ by 5 eV. The sphere's plasmon needs ε₁ near −3.5 and a small ε₂.", "From 5.17 eV to 7.67 eV, ε₁ is negative for one polarisation and positive for another, and that is the widest of several such stretches. But to count as hyperbolic it has to be larger in size than ε₂ in both, and no such range is 0.05 eV wide. Within that stretch it comes nearest at 6.11 eV, where ε is −1.8 + 9.3i along a, 2.0 + 10i along b and −1.3 + 9.1i along c."]}, "run_times": {"this_property": ["r²SCAN single point with independent-particle optics (10 atoms, 576 k-points, 288-point k-mesh for the optics, 120 bands, k·p interpolation between the k-points): 3.2 min on 4 vCPUs (Intel Xeon)."]}}